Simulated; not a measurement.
{"formula": "YbAlO3", "space_group": "Pnma", "property": "effective masses", "method": {"name": "r²SCAN without spin–orbit coupling or phonons, as the bare bands' conductivity masses, averaged over each edge's carriers at 300 K", "program": "The DFT code and BoltzTraP2 26.3.1"}, "notes": ["A carrier's mass is the harmonic mean over directions.", "The distance to the next band is the least at one k-point, among the states within 0.1 eV of the edge.", "A density-of-states mass is that of one band with both spins which would hold as many carriers.", "Spin–orbit coupling on its heavy atoms can change the masses markedly.", "The moments are held in their order, which a real crystal may have lost at 300 K. Another order, even of nearly the same energy, can halve or double a heavy mass.", "Coordinates of k are in the reciprocal axes of the conventional cell.", "The remaining notes are on the crystal's structure and ground state.", "r²SCAN binds trivalent Yb too weakly, by about 0.6 eV for each Yb atom beyond its usual error, and divalent YbCl₂ by 0.4, in our tests against measurement. It also puts Yb's filled 4f levels too high, which narrows the gap of a compound of divalent Yb or closes it.", "Beside the open 4f shell of trivalent Ce, Eu or Yb, the gap in r²SCAN usually opens at the 4f levels, and was 4 to 8 times too narrow in our tests on five oxides.", "With spin–orbit coupling a gap in r²SCAN is usually too narrow, so it needn't be nearer the real one than the gap without.", "r²SCAN can choose the wrong magnetic order, or give one to a crystal that really has none."], "caution": "Some of these results are doubtful; see the notes after them.", "structure": {"cell": {"a": 5.31, "b": 7.311, "c": 5.131}, "sites": [["Yb", "4c", 0.0567, 0.25, 0.4901], ["Al", "4a", 0, 0, 0], ["O", "4c", 0.474, 0.25, 0.5894], ["O", "8d", 0.1991, 0.5457, 0.6988]], "relaxed_in": "r²SCAN", "starting_structure": "a calculated one from the Materials Project"}, "values": {"electron_mass_mₑ": 20, "electron_masses_by_direction_mₑ": {"along b": 14, "along c": 25, "along a": 26}, "electron_density_of_states_mass_mₑ": 14, "effective_density_of_conduction_states_at_300_K_per_cm3": 1.3e+21, "conduction_bottom_at": "zone-boundary point k = (0.5, 0, 0.5)", "distance_to_the_next_conduction_band_of_its_spin_eV": 0.0, "distance_to_the_conduction_bottom_of_the_other_spin_eV": "over 5", "hole_mass_mₑ": 8.1, "hole_masses_by_direction_mₑ": {"along c": 4.8, "along a": 11, "along b": 15}, "hole_density_of_states_mass_mₑ": 7.5, "effective_density_of_valence_states_at_300_K_per_cm3": 5.2e+20, "valence_top_at": "Γ", "distance_to_the_next_valence_band_of_its_spin_eV": 0.0, "distance_to_the_valence_top_of_the_other_spin_eV": 0.37}, "ground_state": {"method": "r²SCAN", "program": "dft", "energy_above_hull_meV_per_atom": 23, "magnetic_order": "ferromagnetic", "kind_of_order_is_decided_in_this_method": false}, "notes_on_the_results": {"notes": ["Electrons, whose edge lies at the zone-boundary point k = (0.5, 0, 0.5): 14.0 mₑ along b, 25.0 along c and 26.1 along a, with a harmonic mean of 20.1. Their density-of-states mass, that of one band with both spins which would hold as many carriers as all their valleys do, is 13.9 mₑ. Two bands of one spin meet at the edge. The other spin's edge lies about 5.69 eV higher.", "The gap of these bands, 0.78 eV, is well under HSE06's, 4.58, so their edges may be other states than the real ones, or have other shapes.", "The remaining notes are on the crystal's structure and ground state.", "Learned potentials relaxed some other structures of this formula and put them higher, and DFT didn't calculate them, so one may still be lower.", "The magnetic order is undecided, since the lowest states are too close to rank with confidence.", "The gap depends on the order: in r²SCAN and on the same k-points, another state, with opposed spins and no net moment, has a gap that is 0.05 eV wider."], "on_the_method": {"known_error": "We have no test on magnets or on bands as narrow as its electrons' and holes', whose masses depend strongly on the functional, and whose real carriers often hop as small polarons."}}, "run_times": {"this_property": ["r²SCAN single point with band energies, 5 runs (20 atoms, 192 k-points, spin-polarised): from 56 s (bands at 71 k-points) to 87 s (bands at 320 k-points) on 16 vCPUs (AMD EPYC), summing to 6.1 min.", "BoltzTraP2, band interpolation and Boltzmann transport (20 atoms, 20 bands, 335 irreducible k-points): 11 s on 4 vCPUs (AMD EPYC).", "Together these used 98 vCPU-minutes."]}}